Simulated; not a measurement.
{"formula": "Ti2GeSi", "space_group": "P2_1/m", "property": "vacancy", "of": {"defect": "Si vacancy", "charge": 0}, "method": {"name": "r²SCAN supercell, relaxed in a fixed cell", "program": "dft", "known_error": "In 25 pure metals the vacancy's energy was 0.3 eV from the measured one on average and up to 1.1 eV off; no alloy or metallic compound was checked, and of magnetic compounds only two oxides, whose O vacancies were 0.3 and 0.9 eV too high."}, "notes": ["It is in a supercell of 64 atoms that repeats every 10.1 Å.", "In the compound the chemical potential of Si is at most its element's, and wherever it is lower, the vacancy costs less by as much."], "structure": {"cell": {"a": 5.04, "b": 3.675, "c": 6.623, "beta": 90.23}, "sites": [["Ti", "2e", 0.126, 0.25, 0.1672], ["Ti", "2e", 0.3637, 0.25, 0.6872], ["Ge", "2e", 0.8379, 0.25, 0.5505], ["Si", "2e", 0.6421, 0.25, 0.043]], "relaxed_in": "r²SCAN", "starting_structure": "an ordered model of a disordered alloy, made by putting other elements into a structure from the Materials Project or the Crystallography Open Database and relaxing it with the learned potential PET-OMat"}, "values": {"formation_energy_with_its_atom_put_in_its_element_eV": 2.89, "the_same_with_no_atom_moved_eV": 3.07, "element_as": "Si (space group Fd-3m)", "change_of_net_moment_muB": 0.0}, "ground_state": {"method": "r²SCAN", "program": "dft", "energy_above_hull_meV_per_atom": 15, "magnetic_order": "none"}, "notes_on_the_results": {"notes": ["Relaxing moves the nearest atoms: 2 Si by 0.15 Å inwards on average; 7 Ti by 0.02 Å outwards on average.", "A learned potential (PET-OMat) gave DFT its first guess, and found no other low minimum by pushing the atoms around this vacancy."]}, "run_times": {"this_property": ["The learned potential PET-OMat, relaxations of a supercell with a vacancy (63 atoms, 1 defect position): 25 s on 16 vCPUs (Intel Xeon).", "r²SCAN relaxation in a fixed cell, 2 runs (18 k-points, 4 steps): 44 s (64 atoms) and 58 s (63 atoms) on 16 vCPUs.", "r²SCAN single point, 5 runs: from 13 s (8 atoms, 1,152 k-points) to 2.9 min (63 atoms, 18 k-points, spin-polarised) on 16 vCPUs (AMD EPYC), summing to 8.2 min.", "r²SCAN single point (8 atoms, 144 k-points): 8 s on 4 vCPUs (AMD EPYC).", "Together these used 2.8 vCPU-hours.", "Its runs, timed or not, include those on the perfect crystal, but not any shared ones behind its element's energy."]}}